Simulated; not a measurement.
{"formula": "ZnV2O(PO4)2", "space_group": "Pnma", "property": "effective masses", "method": {"name": "r²SCAN+U without spin–orbit coupling or phonons, as the bare bands' conductivity masses, averaged over each edge's carriers at 300 K", "program": "The DFT code and BoltzTraP2 26.3.1"}, "notes": ["A carrier's mass is the harmonic mean over directions.", "The distance to the next band is the least at one k-point, among the states within 0.1 eV of the edge.", "A density-of-states mass is that of one band with both spins which would hold as many carriers.", "The moments are held in their order, which a real crystal may have lost at 300 K. Another order, even of nearly the same energy, can halve or double a heavy mass.", "Values are capped at 50 mₑ. A heavier mass is only rough, and the interpolation's noise can make it far too light.", "These masses can depend strongly on the U, and with the same U two codes differed by a quarter in one of our tests. Real carriers in such a crystal may hop as small polarons, which are left out.", "Coordinates of k are in the reciprocal axes of the conventional cell.", "The remaining notes are on the crystal's structure and ground state.", "In our tests on oxides, the gap in r²SCAN with a U missed measured ones by 0.5 eV on average, and was about as often too wide as too narrow.", "r²SCAN+U can choose the wrong magnetic order, or give one to a crystal that really has none."], "caution": "Some of these results are doubtful; see the notes after them.", "values": {"electron_mass_mₑ": 6.0, "electron_masses_by_direction_mₑ": {"along b": 2.0, "along a": "over 50", "along c": "over 50"}, "electron_density_of_states_mass_mₑ": 8.4, "effective_density_of_conduction_states_at_300_K_per_cm3": 6.1e+20, "conduction_bottom_at": "zone-boundary point k = (0.5, 0, 0.5)", "distance_to_the_next_conduction_band_of_its_spin_eV": 0.0, "distance_to_the_conduction_bottom_of_the_other_spin_eV": 1.28, "hole_mass_mₑ": 4.4, "hole_masses_by_direction_mₑ": {"along b": 2.4, "along c": 7.3, "along a": 8.5}, "hole_density_of_states_mass_mₑ": 2.5, "effective_density_of_valence_states_at_300_K_per_cm3": 1e+20, "valence_top_at": "Γ", "distance_to_the_next_valence_band_of_its_spin_eV": 0.0, "distance_to_the_valence_top_of_the_other_spin_eV": 2.06}, "structure": {"cell": {"a": 14.175, "b": 6.21, "c": 7.23}, "sites": [["Zn", "4c", 0.2274, 0.25, 0.0742], ["V", "4a", 0, 0, 0], ["V", "4c", 0.1233, 0.25, 0.6463], ["P", "4c", 0.3066, 0.25, 0.6122], ["P", "4c", 0.4273, 0.25, 0.1291], ["O", "4c", -0.0007, 0.25, 0.5198], ["O", "4c", 0.0493, 0.25, 0.8682], ["O", "4c", 0.234, 0.25, 0.4553], ["O", "4c", 0.247, 0.25, 0.7937], ["O", "4c", 0.4737, 0.25, 0.3217], ["O", "8d", 0.1349, 0.5381, 0.1061], ["O", "8d", 0.1432, 0.5608, 0.6188]], "relaxed_in": "r²SCAN+U (U = 1 eV on V)", "starting_structure": "a calculated one from the Materials Project"}, "ground_state": {"method": "r²SCAN+U", "program": "dft", "energy_above_hull_meV_per_atom": 56, "magnetic_order": "ferromagnetic", "kind_of_order_is_decided_in_this_method": false}, "notes_on_the_results": {"notes": ["The conduction band comes within 0.02 eV of its bottom at Γ too.", "Electrons, whose edge lies at the zone-boundary point k = (0.5, 0, 0.5): 2.00 mₑ along b, 3700 along a and 4200 along c, with a harmonic mean of 6.00. Their band comes within 0.02 eV of that edge at Γ, where the gap counts as direct. Their density-of-states mass, that of one band with both spins which would hold as many carriers as all their valleys do, is 8.44 mₑ. Two bands of one spin meet at the edge, to within 5 meV. The other spin's edge lies about 1.28 eV higher.", "The gap of these bands, 1.06 eV, is well under HSE06's, 2.56, but HSE06 can overstate the gaps of such compounds, so either may be the nearer.", "The remaining notes are on the crystal's structure and ground state.", "The magnetic order is undecided, since the lowest states are too close to rank with confidence.", "The gap depends on the order: in r²SCAN+U and on the same k-points, another state, with opposed spins and no net moment, has a gap that is 0.17 eV wider."], "on_the_method": {"known_error": "We have no test on magnets or on bands as narrow as its electrons' and holes', whose masses depend strongly on the functional and the U, and whose real carriers often hop as small polarons."}}, "run_times": {"this_property": ["r²SCAN+U single point with band energies, 8 runs (56 atoms, 64 k-points, spin-polarised): from 52 s (bands at 1 k-point) to 6.9 min (bands at 160 k-points) on 16 vCPUs, summing to 28 min.", "BoltzTraP2, band interpolation and Boltzmann transport (56 atoms, 18 bands, 260 irreducible k-points): 3 s on 4 vCPUs (AMD EPYC).", "Together these used 7.4 vCPU-hours."]}}